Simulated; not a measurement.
{"material": "Sb(0001) on MgF₂(110) (rutile structure)", "family": "metal films on oxides and halides", "design": {"metal": "Sb(0001)", "substrate": "MgF2(110)"}, "interface": "Sb(0001) on MgF₂(110) (rutile structure)", "metal_structure": "α-arsenic", "model": "A clean film on a clean face, at 0 K. It is strained to a common cell with at least six of its atoms to a layer, and never to a smaller one or a multiple of that, even where the two lattices match, so it usually meets the face at many different sites. The work of adhesion is the work to part them, or twice the metal's surface energy if that is less. The contact angle follows from it by the Young–Dupré equation.", "method": "r²SCAN+rVV10 with PAW at 450 eV, in the DFT code. The learned potential PET-MAD searched for the face's reconstruction and the film's placing, and DFT relaxed the lowest that it found, with the ceramic's lower half held and the film's outer layers rigid. There is no dipole correction. Each material's crystal and surface energy, and an insulator's band edges, were calculated once beforehand, and aren't among this design's timed runs.", "check_against_measurements": {"summary": "The work of adhesion was compared with published wetting, mostly read at second hand (Harding 1970, Ogino 1973, Li 1992, Gladkikh 2015, and others). Nearly all is of liquid drops, whose works were divided by 0.78, the median ratio of the liquids' measured tensions to the calculated surface energies. On 46 pairs, changes were 0.73 J/m² off, against 0.84 for predicting none, but changes of substrate alone were no better than predicting none, and Fe, Co and Ni on silica came out about 1 J/m² too low. So the least change is supported only for a change of metal. A single contact angle, fitted to all pairs, does better, at 0.60. Pairs that reacted in the laboratory were left out, though some are allowed here, such as Ti on MgO. The angle was not scored, and the height and the barrier are unchecked. Three pairs that were found later, on Y₂O₃ and BaTiO₃, were missed by 0.4 to 0.6 J/m², and leave those figures nearly as they are. Only 16 of the listed crystals were compared, so the rest are unchecked, as are films of Sb, Bi and compounds.", "properties": {"work of adhesion": {"bar": "missed, with an error in a change of 0.73 J/m² where at most 0.45 was allowed, and 73% of signs right where 80% were needed", "least_change_taken_as_resolved": "0.8 J/m²"}}, "failed": {"a work of adhesion's change between two substrates": "an error in a change of 0.68 J/m², against a bar of 0.45 and 0.60 for predicting no change"}}, "work_of_adhesion_J_per_m2": 0.24, "work_to_part_J_per_m2": 0.24, "work_to_part_before_sides_relax_J_per_m2": 0.27, "work_to_part_by_PET_MAD_J_per_m2": 0.12, "given_back_as_sides_relax_J_per_m2": {"film": 0.01, "ceramic": 0.01}, "contact_angle_degrees": 101, "metal_surface_energy_J_per_m2": 0.3, "ceramic_surface_energy_mean_of_both_faces_J_per_m2": 0.91, "first_layer_above_highest_ceramic_atom_angstrom": 2.53, "first_layer_to_nearest_ceramic_atom": {"Sb–F": {"least_angstrom": 2.91, "mean_angstrom": 3.26, "film_atoms": 6, "film_atoms_near_the_least": 3, "near_means_within_angstrom": 0.35}, "Sb–Mg": {"least_angstrom": 3.77, "mean_angstrom": 3.99, "film_atoms": 6, "film_atoms_near_the_least": 6, "near_means_within_angstrom": 0.35}}, "in_the_top_angstrom_of_a_cell_of_the_bare_face": "1 F", "area_angstrom2": 98.9, "film_principal_strains": [0.0488, -0.031], "angle_as_laid_between_film_shortest_in_plane_bond_and_face_shortest_repeat_degrees": 15.0, "k_mesh": [3, 3, 1], "electron_barrier_with_HSE06_edges_eV": 2.83, "ceramic_HSE06_gap_on_its_mesh_eV": 9.54, "barrier_range_over_the_middle_atoms_eV": 1.18, "barrier_definition": "The bulk's HSE06 conduction edge, lined up on the electrostatic potential at the slab's middle atoms, less the slab's r²SCAN+rVV10 Fermi level. The range is the span of those atoms' line-ups. That span is between single sites of a thin, relaxed slab, and isn't the mean's error. In 173 test designs the innermost atoms alone moved the mean by at most about 0.25 eV.", "bulk_HSE06_and_r2SCAN_edges_seconds_on_16_CPUs": 7, "crystals": ["Sb is indexed in R-3m, with a = 4.328 Å, c = 11.344 Å, as DFT relaxed it. It started from the Crystallography Open Database's entry 9009655, which PET-MAD relaxed first."], "structure_relaxed_by_PET_MAD": {"cell_angstrom": [[-6.511, -6.076, 0.0], [6.511, -9.115, 0.0], [0.0, 0.0, 31.975]], "elements": ["F", "F", "F", "F", "F", "Mg", "Mg", "Mg", "Mg", "Mg", "Mg", "Mg", "Mg", "Mg", "Mg", "F", "F", "F", "F", "F", "F", "F", "F", "F", "F", "F", "F", "F", "F", "F", "F", "F", "F", "F", "F", "Mg", "Mg", "Mg", "Mg", "Mg", "Mg", "Mg", "Mg", "Mg", "Mg", "F", "F", "F", "F", "F", "F", "F", "F", "F", "F", "F", "F", "F", "F", "F", "F", "F", "F", "F", "F", "Mg", "Mg", "Mg", "Mg", "Mg", "Mg", "Mg", "Mg", "Mg", "Mg", "F", "F", "F", "F", "F", "F", "F", "F", "F", "F", "F", "F", "F", "F", "F", "Sb", "Sb", "Sb", "Sb", "Sb", "Sb", "Sb", "Sb", "Sb", "Sb", "Sb", "Sb", "Sb", "Sb", "Sb", "Sb", "Sb", "Sb", "Sb", "Sb", "Sb", "Sb", "Sb", "Sb", "Sb", "Sb", "Sb", "Sb", "Sb", "Sb", "Sb", "Sb", "Sb", "Sb", "Sb", "Sb"], "positions_angstrom": [[3.257, -6.081, 5.5], [-3.255, -9.119, 5.5], [-3.255, -6.081, 5.5], [-3.255, -3.042, 5.5], [3.257, -9.119, 5.5], [3.258, -4.561, 6.635], [-3.253, -7.6, 6.635], [-3.253, -4.561, 6.635], [3.258, -10.638, 6.635], [3.258, -7.6, 6.635], [0.003, -12.156, 6.85], [0.003, -9.118, 6.85], [0.003, -6.079, 6.85], [0.003, -3.041, 6.85], [-6.509, -6.079, 6.85], [1.23, -4.56, 6.673], [-5.281, -7.598, 6.673], [1.23, -13.675, 6.673], [1.23, -10.637, 6.673], [1.23, -7.598, 6.673], [-1.224, -10.637, 6.669], [-1.224, -7.598, 6.669], [-1.224, -4.56, 6.669], [-1.224, -1.522, 6.669], [5.287, -7.598, 6.669], [3.258, -6.079, 8.052], [-3.253, -9.117, 8.052], [-3.253, -6.079, 8.052], [-3.253, -3.04, 8.052], [3.258, -9.117, 8.052], [0.001, -12.153, 8.766], [0.001, -9.115, 8.766], [0.001, -6.077, 8.766], [0.001, -3.039, 8.766], [-6.511, -6.077, 8.766], [-0.0, -10.634, 10.04], [-0.0, -7.596, 10.04], [-0.0, -4.557, 10.04], [-0.0, -1.519, 10.04], [-0.0, -13.672, 10.04], [3.256, -6.076, 10.04], [-3.256, -9.115, 10.04], [-3.256, -6.076, 10.04], [-3.256, -3.038, 10.04], [3.256, -9.115, 10.04], [-1.971, -10.634, 10.04], [-1.971, -7.596, 10.04], [-1.971, -4.557, 10.04], [4.54, -10.634, 10.04], [4.54, -7.596, 10.04], [1.971, -4.557, 10.04], [-4.54, -7.596, 10.04], [-4.54, -4.557, 10.04], [1.971, -10.634, 10.04], [1.971, -7.596, 10.04], [0.006, -12.148, 11.342], [-0.001, -9.114, 11.336], [-0.006, -6.081, 11.338], [-0.003, -3.041, 11.33], [0.002, 0.001, 11.33], [3.256, -6.073, 12.053], [-3.241, -9.118, 12.053], [-3.248, -6.073, 12.056], [-3.259, -3.041, 12.051], [3.242, -9.108, 12.045], [-3.26, -10.639, 13.432], [-3.262, -7.598, 13.425], [-3.256, -4.556, 13.43], [3.266, -10.625, 13.411], [3.265, -7.583, 13.421], [0.006, -12.146, 13.262], [0.001, -9.112, 13.242], [-0.002, -6.078, 13.253], [0.01, -3.038, 13.239], [-6.516, -6.074, 13.241], [1.234, -4.565, 13.419], [-5.278, -7.588, 13.423], [1.235, -13.671, 13.457], [1.239, -10.619, 13.464], [1.235, -7.6, 13.469], [-1.23, -10.626, 13.474], [-1.235, -7.602, 13.457], [-1.229, -4.554, 13.468], [-1.227, -1.526, 13.425], [5.283, -7.585, 13.417], [3.26, -6.079, 14.616], [-3.317, -9.121, 14.605], [-3.256, -6.084, 14.609], [-3.26, -3.02, 14.598], [3.333, -9.103, 14.585], [-0.906, -12.518, 17.283], [0.163, -16.586, 17.323], [1.204, -20.638, 17.319], [-4.258, -15.583, 17.322], [-3.125, -19.615, 17.339], [4.527, -17.557, 17.298], [-1.71, -14.894, 18.75], [-0.614, -18.946, 18.815], [0.469, -22.998, 18.844], [-4.968, -17.942, 18.839], [2.66, -15.919, 18.804], [3.742, -19.956, 18.738], [-0.412, -10.224, 21.184], [0.673, -14.274, 21.184], [1.759, -18.325, 21.184], [-3.668, -13.262, 21.184], [-2.582, -17.313, 21.184], [-1.497, -21.364, 21.184], [-1.135, -12.587, 22.694], [-0.05, -16.638, 22.694], [1.035, -20.688, 22.694], [-4.391, -15.625, 22.694], [-3.306, -19.676, 22.694], [4.291, -17.65, 22.694], [-1.859, -14.95, 24.965], [-0.774, -19.0, 24.965], [0.312, -23.052, 24.965], [-5.115, -17.988, 24.965], [2.482, -15.962, 24.965], [3.567, -20.013, 24.965], [-0.412, -10.224, 26.475], [0.673, -14.274, 26.475], [1.759, -18.325, 26.475], [-3.668, -13.262, 26.475], [-2.582, -17.313, 26.475], [-1.497, -21.364, 26.475]]}, "structure_relaxed_by_DFT": {"cell_angstrom": [[-6.511, -6.076, 0.0], [6.511, -9.115, 0.0], [0.0, 0.0, 31.975]], "elements": ["F", "F", "F", "F", "F", "Mg", "Mg", "Mg", "Mg", "Mg", "Mg", "Mg", "Mg", "Mg", "Mg", "F", "F", "F", "F", "F", "F", "F", "F", "F", "F", "F", "F", "F", "F", "F", "F", "F", "F", "F", "F", "Mg", "Mg", "Mg", "Mg", "Mg", "Mg", "Mg", "Mg", "Mg", "Mg", "F", "F", "F", "F", "F", "F", "F", "F", "F", "F", "F", "F", "F", "F", "F", "F", "F", "F", "F", "F", "Mg", "Mg", "Mg", "Mg", "Mg", "Mg", "Mg", "Mg", "Mg", "Mg", "F", "F", "F", "F", "F", "F", "F", "F", "F", "F", "F", "F", "F", "F", "F", "Sb", "Sb", "Sb", "Sb", "Sb", "Sb", "Sb", "Sb", "Sb", "Sb", "Sb", "Sb", "Sb", "Sb", "Sb", "Sb", "Sb", "Sb", "Sb", "Sb", "Sb", "Sb", "Sb", "Sb", "Sb", "Sb", "Sb", "Sb", "Sb", "Sb", "Sb", "Sb", "Sb", "Sb", "Sb", "Sb"], "positions_angstrom": [[3.257, -6.081, 5.5], [-3.255, -9.119, 5.5], [-3.255, -6.081, 5.5], [-3.255, -3.042, 5.5], [3.257, -9.119, 5.5], [3.258, -4.561, 6.635], [-3.253, -7.6, 6.635], [-3.253, -4.561, 6.635], [3.258, -10.638, 6.635], [3.258, -7.6, 6.635], [0.003, -12.156, 6.85], [0.003, -9.118, 6.85], [0.003, -6.079, 6.85], [0.003, -3.041, 6.85], [-6.509, -6.079, 6.85], [1.23, -4.56, 6.673], [-5.281, -7.598, 6.673], [1.23, -13.675, 6.673], [1.23, -10.637, 6.673], [1.23, -7.598, 6.673], [-1.224, -10.637, 6.669], [-1.224, -7.598, 6.669], [-1.224, -4.56, 6.669], [-1.224, -1.522, 6.669], [5.287, -7.598, 6.669], [3.258, -6.079, 8.052], [-3.253, -9.117, 8.052], [-3.253, -6.079, 8.052], [-3.253, -3.04, 8.052], [3.258, -9.117, 8.052], [0.001, -12.153, 8.766], [0.001, -9.115, 8.766], [0.001, -6.077, 8.766], [0.001, -3.039, 8.766], [-6.511, -6.077, 8.766], [0.0, -10.634, 10.04], [0.0, -7.596, 10.04], [0.0, -4.557, 10.04], [0.0, -1.519, 10.04], [0.0, -13.672, 10.04], [3.256, -6.076, 10.04], [-3.256, -9.115, 10.04], [-3.256, -6.076, 10.04], [-3.256, -3.038, 10.04], [3.256, -9.115, 10.04], [-1.971, -10.634, 10.04], [-1.971, -7.596, 10.04], [-1.971, -4.557, 10.04], [4.54, -10.634, 10.04], [4.54, -7.596, 10.04], [1.971, -4.557, 10.04], [-4.54, -7.596, 10.04], [-4.54, -4.557, 10.04], [1.971, -10.634, 10.04], [1.971, -7.596, 10.04], [0.012, -12.143, 11.332], [0.003, -9.112, 11.322], [-0.004, -6.081, 11.331], [-0.0, -3.043, 11.314], [0.006, 0.005, 11.314], [3.258, -6.068, 12.027], [-3.228, -9.115, 12.027], [-3.239, -6.066, 12.027], [-3.259, -3.042, 12.022], [3.234, -9.104, 12.015], [-3.254, -10.634, 13.42], [-3.26, -7.595, 13.404], [-3.248, -4.551, 13.419], [3.278, -10.619, 13.382], [3.277, -7.576, 13.402], [0.011, -12.14, 13.276], [0.01, -9.107, 13.248], [0.006, -6.075, 13.27], [0.024, -3.033, 13.244], [-6.515, -6.071, 13.246], [1.245, -4.563, 13.36], [-5.267, -7.579, 13.349], [1.24, -13.67, 13.442], [1.249, -10.613, 13.42], [1.248, -7.598, 13.437], [-1.229, -10.613, 13.433], [-1.232, -7.599, 13.42], [-1.221, -4.548, 13.445], [-1.222, -1.53, 13.348], [5.287, -7.579, 13.344], [3.279, -6.074, 14.587], [-3.367, -9.114, 14.572], [-3.253, -6.085, 14.572], [-3.25, -3.003, 14.559], [3.406, -9.099, 14.54], [-0.866, -12.53, 17.06], [0.156, -16.615, 17.086], [1.164, -20.686, 17.096], [-4.318, -15.609, 17.154], [-3.134, -19.625, 17.186], [4.571, -17.552, 17.119], [-1.712, -14.911, 18.507], [-0.603, -18.965, 18.624], [0.469, -23.001, 18.714], [-4.973, -17.966, 18.698], [2.658, -15.942, 18.623], [3.753, -19.969, 18.493], [-0.43, -10.234, 20.945], [0.655, -14.285, 20.945], [1.74, -18.336, 20.945], [-3.686, -13.272, 20.945], [-2.601, -17.323, 20.945], [-1.515, -21.374, 20.945], [-1.154, -12.597, 22.455], [-0.068, -16.648, 22.455], [1.017, -20.699, 22.455], [-4.409, -15.635, 22.455], [-3.324, -19.686, 22.455], [4.272, -17.661, 22.455], [-1.877, -14.96, 24.726], [-0.792, -19.011, 24.726], [0.293, -23.062, 24.726], [-5.133, -17.998, 24.726], [2.464, -15.973, 24.726], [3.549, -20.024, 24.726], [-0.43, -10.234, 26.237], [0.655, -14.285, 26.237], [1.74, -18.336, 26.237], [-3.686, -13.272, 26.237], [-2.601, -17.323, 26.237], [-1.515, -21.374, 26.237]]}, "run_times": ["search of a film's placings with PET-MAD (126 atoms): 101 s on 16 vCPUs (AMD EPYC).", "r²SCAN+rVV10 relaxation of a slab, 5 runs (36 to 126 atoms): 62 to 468 s each on 16 vCPUs (AMD EPYC, Intel Xeon).", "r²SCAN+rVV10 levels of a slab (126 atoms): 101 s on 16 vCPUs (AMD EPYC)."]}